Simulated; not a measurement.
{"formula": "Li2GeF6", "space_group": "P321", "property": "infrared spectrum", "method": {"name": "r²SCAN, from the harmonic vibrations at Γ and the Born charges", "program": "dft", "known_error": "In our tests of r²SCAN on 200 measured infrared and Raman lines of 41 crystals, half of the frequencies were within 1.6% and nine in ten within 7%, soft ones worst, but no intensity was compared with a measurement."}, "notes": ["By symmetry, the optical modes are 12A1, seen in Raman spectra alone; 14A2, seen in infrared spectra alone; and 26E, seen in both Raman and infrared spectra.", "Only a few kinds of bond are examined in naming a mode's motion, so it may also stretch others.", "The lines are at their harmonic, transverse frequencies. Stability away from Γ wasn't calculated. Intensities are areas, averaged over directions and for a mole of the formula as it's written. A relative one has the largest as 100, and is null where symmetry forbids the line. Brackets give the direction of the field that is absorbed. Only the main shares of the kinetic energy are given.", "The remaining notes are on the crystal's structure and ground state.", "The gap of a halide in r²SCAN is typically 25 to 35% too narrow, by our tests."], "values": {"infrared_active_lines": 40, "strongest_line_cm-1": 597, "its_intensity_km_per_mol": 441, "total_intensity_km_per_mol": 2459, "highest_polar_longitudinal_frequency_cm-1": 683, "lines": [{"frequency_cm-1": 81, "symmetry": "A2 (∥ c)", "relative_intensity": 0, "raman_active": false, "kinetic_energy": "F 52%, Ge 45%", "motion": "shifts GeF₆ groups"}, {"frequency_cm-1": 90, "symmetry": "A1", "relative_intensity": null, "raman_active": true, "kinetic_energy": "F 59%, Ge 41%", "motion": "shifts GeF₆ groups"}, {"frequency_cm-1": 111, "symmetry": "E (⊥ c)", "relative_intensity": 0, "raman_active": true, "kinetic_energy": "F 87%", "motion": "turns GeF₆ groups"}, {"frequency_cm-1": 118, "symmetry": "A2 (∥ c)", "relative_intensity": 0, "raman_active": false, "kinetic_energy": "F 93%", "motion": "turns GeF₆ groups"}, {"frequency_cm-1": 119, "symmetry": "E (⊥ c)", "relative_intensity": 0, "raman_active": true, "kinetic_energy": "F 58%, Ge 40%", "motion": "shifts GeF₆ groups"}, {"frequency_cm-1": 124, "symmetry": "E (⊥ c)", "relative_intensity": 0, "raman_active": true, "kinetic_energy": "F 53%, Ge 44%", "motion": "shifts GeF₆ groups"}, {"frequency_cm-1": 129, "symmetry": "A1", "relative_intensity": null, "raman_active": true, "kinetic_energy": "F 94%", "motion": "turns GeF₆ groups"}, {"frequency_cm-1": 137, "symmetry": "E (⊥ c)", "relative_intensity": 1, "raman_active": true, "kinetic_energy": "F 97%", "motion": "turns GeF₆ groups"}, {"frequency_cm-1": 158, "symmetry": "E (⊥ c)", "relative_intensity": 0, "raman_active": true, "kinetic_energy": "F 99%", "motion": "turns GeF₆ groups"}, {"frequency_cm-1": 176, "symmetry": "A2 (∥ c)", "relative_intensity": 3, "raman_active": false, "kinetic_energy": "F 94%", "motion": "turns GeF₆ groups"}, {"frequency_cm-1": 218, "symmetry": "E (⊥ c)", "relative_intensity": 12, "raman_active": true, "kinetic_energy": "Li 69%, F 29%"}, {"frequency_cm-1": 230, "symmetry": "A2 (∥ c)", "relative_intensity": 4, "raman_active": false, "kinetic_energy": "F 66%, Li 33%", "motion": "bends GeF₆ groups"}, {"frequency_cm-1": 234, "symmetry": "E (⊥ c)", "relative_intensity": 2, "raman_active": true, "kinetic_energy": "F 92%", "motion": "bends GeF₆ groups"}, {"frequency_cm-1": 239, "symmetry": "A1", "relative_intensity": null, "raman_active": true, "kinetic_energy": "F 88%", "motion": "bends GeF₆ groups"}, {"frequency_cm-1": 246, "symmetry": "E (⊥ c)", "relative_intensity": 42, "raman_active": true, "kinetic_energy": "F 77%, Li 22%", "motion": "bends GeF₆ groups"}, {"frequency_cm-1": 251, "symmetry": "A2 (∥ c)", "relative_intensity": 44, "raman_active": false, "kinetic_energy": "Li 65%, F 32%"}, {"frequency_cm-1": 254, "symmetry": "E (⊥ c)", "relative_intensity": 2, "raman_active": true, "kinetic_energy": "F 94%", "motion": "bends GeF₆ groups"}, {"frequency_cm-1": 268, "symmetry": "E (⊥ c)", "relative_intensity": 17, "raman_active": true, "kinetic_energy": "Li 53%, F 39%"}, {"frequency_cm-1": 270, "symmetry": "A2 (∥ c)", "relative_intensity": 3, "raman_active": false, "kinetic_energy": "F 52%, Li 34%", "motion": "bends GeF₆ groups"}, {"frequency_cm-1": 280, "symmetry": "A1", "relative_intensity": null, "raman_active": true, "kinetic_energy": "F 95%", "motion": "bends GeF₆ groups"}, {"frequency_cm-1": 293, "symmetry": "E (⊥ c)", "relative_intensity": 55, "raman_active": true, "kinetic_energy": "Li 73%, F 23%"}, {"frequency_cm-1": 294, "symmetry": "E (⊥ c)", "relative_intensity": 44, "raman_active": true, "kinetic_energy": "Li 61%, F 34%"}, {"frequency_cm-1": 302, "symmetry": "E (⊥ c)", "relative_intensity": 2, "raman_active": true, "kinetic_energy": "Li 67%, F 31%"}, {"frequency_cm-1": 304, "symmetry": "A2 (∥ c)", "relative_intensity": 53, "raman_active": false, "kinetic_energy": "F 55%, Li 32%", "motion": "bends GeF₆ groups"}, {"frequency_cm-1": 305, "symmetry": "A1", "relative_intensity": null, "raman_active": true, "kinetic_energy": "Li 81%, F 19%"}, {"frequency_cm-1": 318, "symmetry": "A2 (∥ c)", "relative_intensity": 0, "raman_active": false, "kinetic_energy": "Li 46%, F 29%, Ge 25%"}, {"frequency_cm-1": 319, "symmetry": "A1", "relative_intensity": null, "raman_active": true, "kinetic_energy": "F 66%, Ge 32%", "motion": "bends GeF₆ groups"}, {"frequency_cm-1": 322, "symmetry": "E (⊥ c)", "relative_intensity": 12, "raman_active": true, "kinetic_energy": "F 82%", "motion": "bends GeF₆ groups"}, {"frequency_cm-1": 327, "symmetry": "E (⊥ c)", "relative_intensity": 2, "raman_active": true, "kinetic_energy": "F 93%", "motion": "bends GeF₆ groups"}, {"frequency_cm-1": 334, "symmetry": "A2 (∥ c)", "relative_intensity": 1, "raman_active": false, "kinetic_energy": "F 85%", "motion": "bends GeF₆ groups"}, {"frequency_cm-1": 341, "symmetry": "E (⊥ c)", "relative_intensity": 36, "raman_active": true, "kinetic_energy": "F 56%, Li 42%"}, {"frequency_cm-1": 347, "symmetry": "A1", "relative_intensity": null, "raman_active": true, "kinetic_energy": "F 100%", "motion": "bends GeF₆ groups"}, {"frequency_cm-1": 351, "symmetry": "E (⊥ c)", "relative_intensity": 33, "raman_active": true, "kinetic_energy": "F 57%, Li 39%", "motion": "bends GeF₆ groups"}, {"frequency_cm-1": 361, "symmetry": "A1", "relative_intensity": null, "raman_active": true, "kinetic_energy": "F 98%", "motion": "bends GeF₆ groups"}, {"frequency_cm-1": 377, "symmetry": "E (⊥ c)", "relative_intensity": 3, "raman_active": true, "kinetic_energy": "Li 38%, F 38%, Ge 23%", "motion": "bends GeF₆ groups"}, {"frequency_cm-1": 391, "symmetry": "A2 (∥ c)", "relative_intensity": 2, "raman_active": false, "kinetic_energy": "Li 57%, F 36%"}, {"frequency_cm-1": 425, "symmetry": "E (⊥ c)", "relative_intensity": 6, "raman_active": true, "kinetic_energy": "F 62%, Li 30%", "motion": "bends GeF₆ groups"}, {"frequency_cm-1": 428, "symmetry": "A1", "relative_intensity": null, "raman_active": true, "kinetic_energy": "Li 86%"}, {"frequency_cm-1": 444, "symmetry": "A2 (∥ c)", "relative_intensity": 3, "raman_active": false, "kinetic_energy": "Li 86%"}, {"frequency_cm-1": 449, "symmetry": "E (⊥ c)", "relative_intensity": 6, "raman_active": true, "kinetic_energy": "F 52%, Li 43%"}, {"frequency_cm-1": 490, "symmetry": "E (⊥ c)", "relative_intensity": 0, "raman_active": true, "kinetic_energy": "F 96%", "motion": "stretches Ge–F antisymmetrically"}, {"frequency_cm-1": 497, "symmetry": "E (⊥ c)", "relative_intensity": 0, "raman_active": true, "kinetic_energy": "F 93%", "motion": "stretches Ge–F antisymmetrically"}, {"frequency_cm-1": 504, "symmetry": "E (⊥ c)", "relative_intensity": 1, "raman_active": true, "kinetic_energy": "F 98%", "motion": "stretches Ge–F antisymmetrically"}, {"frequency_cm-1": 581, "symmetry": "A1", "relative_intensity": null, "raman_active": true, "kinetic_energy": "F 75%, Ge 23%", "motion": "stretches Ge–F antisymmetrically"}, {"frequency_cm-1": 586, "symmetry": "A2 (∥ c)", "relative_intensity": 60, "raman_active": false, "kinetic_energy": "F 76%, Ge 23%", "motion": "stretches Ge–F antisymmetrically"}, {"frequency_cm-1": 597, "symmetry": "E (⊥ c)", "relative_intensity": 100, "raman_active": true, "kinetic_energy": "F 75%, Ge 24%", "motion": "stretches Ge–F antisymmetrically"}, {"frequency_cm-1": 601, "symmetry": "A2 (∥ c)", "relative_intensity": 0, "raman_active": false, "kinetic_energy": "F 69%, Ge 28%", "motion": "stretches Ge–F antisymmetrically"}, {"frequency_cm-1": 619, "symmetry": "A1", "relative_intensity": null, "raman_active": true, "kinetic_energy": "F 99%", "motion": "stretches Ge–F symmetrically"}, {"frequency_cm-1": 627, "symmetry": "A2 (∥ c)", "relative_intensity": 4, "raman_active": false, "kinetic_energy": "F 93%", "motion": "stretches Ge–F symmetrically"}, {"frequency_cm-1": 639, "symmetry": "A1", "relative_intensity": null, "raman_active": true, "kinetic_energy": "F 94%", "motion": "stretches Ge–F symmetrically"}, {"frequency_cm-1": 640, "symmetry": "E (⊥ c)", "relative_intensity": 0, "raman_active": true, "kinetic_energy": "F 64%, Ge 31%", "motion": "stretches Ge–F antisymmetrically"}, {"frequency_cm-1": 647, "symmetry": "E (⊥ c)", "relative_intensity": 1, "raman_active": true, "kinetic_energy": "F 65%, Ge 31%", "motion": "stretches Ge–F antisymmetrically"}]}, "structure": {"cell": {"a": 8.371, "c": 4.566}, "sites": [["Li", "3e", 0.3664, 0, 0], ["Li", "3f", 0.7012, 0, 0.5], ["Ge", "1a", 0, 0, 0], ["Ge", "2d", "1/3", "2/3", 0.4908], ["F", "6g", 0.0968, 0.2053, 0.2216], ["F", "6g", 0.1288, 0.5788, 0.2676], ["F", "6g", 0.2235, 0.4611, 0.7132]], "relaxed_in": "r²SCAN", "starting_structure": "a measured one from the Crystallography Open Database"}, "ground_state": {"method": "r²SCAN", "program": "dft", "energy_above_hull_meV_per_atom": 0, "magnetic_order": "none"}, "notes_on_the_results": {"notes": ["The Born charges, as means over directions and each element's atoms, are 1.11 for Li, 3.51 for Ge and −0.96 for F. A line's dipole needn't follow from the mean Born charges, since their principal values run from −1.35 to −0.68 for F."]}, "run_times": {"this_property": ["r²SCAN DFPT Γ-point phonons, permittivity and Born charges with their ground state (27 atoms, 36 k-points, further k-points of its own for the field's response): 5 s on one H100 GPU."]}}